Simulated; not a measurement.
{"material": "P6₃/mmc Ti₂AlN(10-10) on P4/mmm TiAl(110)", "family": "joints between two conductors", "design": {"substrate": "TiAl", "film": "Ti2AlN", "fit": 1}, "method": "One abrupt interface between two stoichiometric slabs in vacuum, at 0 K, with the film strained to the substrate. Indices are on the axes of each space group's standard setting. Each crystal was relaxed beforehand in r²SCAN+rVV10 in VASP. The learned potential PET-MAD ranked its faces and endings, and with D3 chose the arrangement, and but for magnetic metals and some other magnets set the film's thinning and inner displacements and each slab's far face, which DFT holds as they are. r²SCAN+rVV10 in our DFT code (PAW, 480 eV, dipole correction) relaxed up to 6 Å on each side of the interface, and the same atoms of each slab alone, for up to three pairs of endings. The values are those of the pair with the highest work of separation less the cost of its two cuts, which is the potential's less what the bare slabs gain in DFT.", "check_against_measurements": {"summary": "The works were compared with published values for 30 pairs. The 6 pairs of solid elements, whose values rest on estimated surface energies, were 0.27 J/m² off (root mean square), but the 24 of a metal on a carbide, nitride or boride, mostly measured as liquid drops and then raised by 28% (the median by which the solid metals' calculated surface energies exceed their liquids' measured surface tensions), were 1.3 J/m² too high on average, and their differences hardly beat predicting none (1.15 against 1.26 J/m²). The work functions of 41 faces, nearly all of elements, were 0.31 eV off, and 0.11 eV too low on average. Works between other compounds, and the distance, are unchecked. About a fifth of the library was added after this comparison: most of its magnets, ordered alloys and semimetals, every crystal of over 24 atoms, and those with Pr, Nd or a noble gas.", "properties": {"work of separation": {"bar": "missed, with an error in a change of 1.18 J/m², against a bar of 0.45 and 1.44 for predicting no change", "least_change_taken_as_resolved": "1.45 J/m²"}, "contact potential": {"bar": "missed, with an error in a change of 0.41 eV, against a bar of 0.30 and 0.82 for predicting no change", "least_change_taken_as_resolved": "0.45 eV"}}}, "warnings": ["Nothing tests how far the two crystals would react in time, or whether this interface could be grown. Other faces, endings or oxygen contents can give very different values."], "substrate": {"formula": "TiAl", "space_group": "P4/mmm", "lattice_lengths_A": [2.806, 2.806, 4.061], "face": "(110)", "cells_in_the_ending": 1, "outer_planes_before_relaxing": "TiAl, TiAl at 2.0 Å", "on_the_relaxed_bare_face": "each element's outermost atom lies at a depth of 0.0 Å for Al and 0.0 Å for Ti", "bare_work_function_eV": 4.21}, "film": {"formula": "Ti2AlN", "space_group": "P6_3/mmc", "lattice_lengths_A": [2.975, 2.975, 13.605], "face": "(10-10)", "cells_in_the_ending": 1, "outer_planes_before_relaxing": "Al, Ti₂ at 0.9 Å, N₂ at 1.7 Å, Ti₂Al at 2.6 Å", "on_the_relaxed_bare_face": "each element's outermost atom lies at a depth of 0.0 Å for Al, 0.8 Å for Ti and 1.5 Å for N", "note": "The lattice lengths are the unstrained crystal's, and the bare levels the strained film's.", "bare_work_function_eV": 4.06}, "fit": "2 cells of Ti₂AlN(10-10) on 5 of TiAl(110), with [1-210] along [1-1-1], in 80.6 Å² and 140 atoms; the film is strained by +4.5% and −4.7% in the plane and −0.1% along its normal", "values": {"work_of_separation_J_per_m2": 2.07, "shortest_distance_across_A": 2.26, "contact_potential_eV": -0.15}, "standard_errors": {}, "definitions": {"work_of_separation_J_per_m2": "The energy to part the interface into two relaxed slabs, with the film still strained.", "shortest_distance_across_A": "The shortest distance between an atom of the substrate and one of the film.", "contact_potential_eV": "The film's work function less the substrate's, on the bare faces that join."}, "search": ["the learned potential PET-MAD, with D3's dispersion, relaxed 32 placings, and has a work of separation of 2.60 J/m² for this one", "TiAl ends, before relaxing and in one cell of its face, in TiAl, TiAl at 2.0 Å", "Ti₂AlN ends, before relaxing and in one cell of its face, in Al, Ti₂ at 0.9 Å, N₂ at 1.7 Å, Ti₂Al at 2.6 Å", "TiAl's (110) is (100) on the fcc-like axes that are often used for it"], "other_endings": [], "bonding": "shortest distance across 2.26 Å (N–Ti, the film's atom first); contacts within 1.17 times their covalent radii and 0.7 Å of both atoms' shortest: N–Ti 2.5 per nm² at 2.26 Å, Al–Al 2.5 per nm² at 2.58 Å, Al–Ti 2.5 per nm² at 2.63 Å, Ti–Ti 14.9 per nm² at 2.78–3.72 Å, Ti–Al 9.9 per nm² at 2.80–2.88 Å", "structure": {"cell_A": [[3.969, 4.061, 0.0], [-11.906, 8.123, 0.0], [0.0, 0.0, 38.4]], "symbols": "Ti Al Ti Al Ti Al Ti Al Ti Al Ti Al Ti Al Ti Al Ti Al Ti Al Ti Al Ti Al Ti Al Ti Al Ti Al Ti Al Ti Al Ti Al Ti Al Ti Al Ti Al Ti Al Ti Al Ti Al Ti Al Ti Al Ti Al Ti Al Ti Al Ti Al Al Ti Ti N N Ti Ti Al Ti Ti Al N N Ti Ti Al Ti Ti Al N N Ti Ti Al Ti Ti Al N N Ti Ti Al Ti Ti Al N N Ti Ti Al Al Ti Ti N N Ti Ti Al Ti Ti Al N N Ti Ti Al Ti Ti Al N N Ti Ti Al Ti Ti Al N N Ti Ti Al Ti Ti Al N N Ti Ti Al", "substrate_atoms": 60, "positions_from_the_learned_potential_A": [[-5.96, 8.12, 7.16], [-7.94, 6.09, 7.16], [-7.94, 8.12, 9.13], [-5.95, 10.15, 9.1], [-5.95, 8.12, 11.1], [-7.94, 10.15, 11.1], [-7.98, 8.17, 13.0], [-5.99, 10.21, 12.99], [-5.95, 8.12, 14.74], [-8.01, 10.25, 14.96], [-7.91, 8.15, 16.59], [-5.97, 10.15, 16.61], [-1.99, 4.06, 7.16], [-0.0, 6.09, 7.16], [-3.97, 4.06, 9.13], [-1.98, 6.09, 9.1], [-1.98, 4.06, 11.1], [-3.97, 6.09, 11.1], [-3.91, 4.0, 13.08], [-1.93, 6.03, 13.08], [-1.91, 4.07, 15.28], [-3.89, 5.99, 14.96], [-3.94, 4.12, 17.25], [-1.94, 6.11, 17.3], [-1.99, 8.12, 7.16], [-3.97, 6.09, 7.16], [-3.97, 8.12, 9.13], [-5.95, 6.09, 9.1], [-1.98, 8.12, 11.1], [-7.94, 6.09, 11.1], [-3.93, 8.08, 13.0], [-5.92, 6.04, 12.99], [-1.89, 8.0, 14.97], [-7.94, 6.09, 14.8], [-4.0, 8.1, 16.59], [-5.94, 6.09, 16.61], [-9.93, 8.12, 7.16], [-7.94, 10.15, 7.16], [-7.94, 12.18, 9.13], [-9.92, 10.15, 9.1], [-9.92, 8.12, 11.1], [-0.0, 2.03, 11.1], [-0.06, 0.06, 13.08], [1.93, 2.09, 13.08], [-10.02, 8.25, 14.97], [-0.07, 2.06, 15.32], [-7.96, 12.13, 17.26], [1.95, 2.02, 17.3], [1.98, 4.06, 7.16], [-0.0, 2.03, 7.16], [0.0, 4.06, 9.13], [-1.98, 2.03, 9.1], [1.98, 4.06, 11.1], [-0.0, 6.09, 11.1], [0.0, 4.06, 13.16], [-1.98, 2.03, 13.19], [1.91, 4.06, 15.29], [0.07, 6.07, 15.31], [0.0, 4.07, 17.6], [-1.98, 2.03, 17.68], [-1.98, 2.03, 31.24], [-2.6, 4.68, 30.46], [0.62, 1.41, 30.47], [-9.42, 9.67, 29.83], [-4.47, 4.55, 29.83], [-4.27, 6.36, 28.92], [-7.63, 9.89, 28.92], [-0.99, 3.05, 28.82], [-1.62, 5.73, 28.01], [1.62, 2.4, 28.02], [-4.96, 9.15, 28.06], [-8.43, 10.67, 27.19], [-3.48, 5.59, 27.19], [-5.33, 5.42, 26.32], [-8.56, 8.8, 26.32], [-1.99, 2.03, 26.33], [-2.62, 4.74, 25.5], [0.63, 1.35, 25.5], [-5.95, 8.13, 25.46], [-9.43, 9.66, 24.63], [-4.47, 4.57, 24.63], [-4.32, 6.44, 23.77], [-7.59, 9.82, 23.77], [-0.99, 3.05, 23.76], [-1.6, 5.74, 22.9], [1.6, 2.4, 22.9], [-4.97, 9.15, 23.13], [-8.5, 10.72, 22.03], [-3.41, 5.54, 22.03], [-5.27, 5.4, 21.23], [-8.6, 8.8, 21.3], [-1.98, 2.04, 21.17], [-2.59, 4.76, 20.18], [0.61, 1.37, 20.15], [-5.95, 8.13, 20.9], [-7.5, 11.7, 19.4], [-2.49, 6.65, 19.53], [-4.32, 6.51, 18.85], [-7.58, 9.74, 18.86], [-4.96, 9.16, 18.77], [0.0, 4.06, 31.24], [-0.61, 6.71, 30.46], [2.6, 3.44, 30.47], [-7.44, 11.7, 29.83], [-2.48, 6.58, 29.83], [-6.26, 4.33, 28.92], [-9.62, 7.86, 28.92], [0.99, 5.08, 28.82], [-3.6, 3.7, 28.01], [-0.37, 0.37, 28.02], [-6.94, 7.12, 28.06], [-10.41, 8.64, 27.19], [-1.5, 7.62, 27.19], [-3.35, 7.45, 26.32], [-6.58, 10.83, 26.32], [-0.0, 4.06, 26.33], [-0.64, 6.77, 25.5], [2.61, 3.38, 25.5], [-7.94, 6.1, 25.46], [-7.44, 11.69, 24.63], [-2.49, 6.6, 24.63], [-6.31, 4.41, 23.77], [-9.57, 7.79, 23.77], [0.99, 5.08, 23.76], [-3.59, 3.71, 22.9], [-0.38, 0.36, 22.9], [-6.94, 7.11, 23.13], [-10.49, 8.69, 22.02], [-1.41, 7.57, 22.02], [-3.31, 7.46, 21.3], [-6.63, 10.85, 21.23], [0.0, 4.07, 21.06], [-0.61, 6.76, 20.14], [2.59, 3.38, 20.18], [-7.94, 6.1, 20.91], [-9.41, 9.6, 19.53], [-4.4, 4.55, 19.39], [-6.31, 4.41, 18.75], [-9.56, 7.77, 18.75], [-6.93, 7.1, 18.77]], "relaxed_positions_A": [[-5.96, 8.12, 7.16], [-7.94, 6.09, 7.16], [-7.94, 8.12, 9.13], [-5.95, 10.15, 9.1], [-5.95, 8.12, 11.1], [-7.94, 10.15, 11.1], [-7.99, 8.16, 13.0], [-5.99, 10.2, 13.0], [-5.95, 8.12, 14.75], [-8.01, 10.24, 14.96], [-7.95, 8.17, 16.61], [-5.98, 10.14, 16.64], [-1.99, 4.06, 7.16], [-0.0, 6.09, 7.16], [-3.97, 4.06, 9.13], [-1.98, 6.09, 9.1], [-1.98, 4.06, 11.1], [-3.97, 6.09, 11.1], [-3.91, 4.01, 13.08], [-1.93, 6.03, 13.09], [-1.91, 4.07, 15.29], [-3.89, 6.0, 14.96], [-3.94, 4.14, 17.28], [-1.94, 6.11, 17.36], [-1.99, 8.12, 7.16], [-3.97, 6.09, 7.16], [-3.97, 8.12, 9.13], [-5.95, 6.09, 9.1], [-1.98, 8.12, 11.1], [-7.94, 6.09, 11.1], [-3.92, 8.08, 13.0], [-5.91, 6.04, 13.0], [-1.88, 8.0, 14.99], [-7.94, 6.09, 14.83], [-3.96, 8.07, 16.61], [-5.93, 6.11, 16.64], [-9.93, 8.12, 7.16], [-7.94, 10.15, 7.16], [-7.94, 12.18, 9.13], [-9.92, 10.15, 9.1], [-9.92, 8.12, 11.1], [-0.0, 2.03, 11.1], [-0.06, 0.05, 13.08], [1.93, 2.09, 13.09], [-10.03, 8.24, 14.99], [-0.07, 2.06, 15.34], [-7.96, 12.1, 17.28], [1.94, 2.01, 17.36], [1.98, 4.06, 7.16], [-0.0, 2.03, 7.16], [0.0, 4.06, 9.13], [-1.98, 2.03, 9.1], [1.98, 4.06, 11.1], [-0.0, 6.09, 11.1], [-0.0, 4.06, 13.16], [-1.98, 2.03, 13.23], [1.91, 4.05, 15.29], [0.07, 6.06, 15.34], [0.0, 4.06, 17.69], [-1.98, 2.03, 17.54], [-1.98, 2.03, 31.31], [-2.59, 4.68, 30.54], [0.62, 1.41, 30.54], [-9.42, 9.67, 29.9], [-4.46, 4.54, 29.9], [-4.27, 6.35, 28.99], [-7.63, 9.89, 28.99], [-0.99, 3.05, 28.9], [-1.62, 5.72, 28.09], [1.62, 2.4, 28.09], [-4.96, 9.14, 28.14], [-8.42, 10.67, 27.27], [-3.48, 5.58, 27.27], [-5.33, 5.42, 26.4], [-8.56, 8.8, 26.4], [-1.98, 2.03, 26.4], [-2.62, 4.74, 25.57], [0.63, 1.35, 25.57], [-5.95, 8.13, 25.54], [-9.42, 9.65, 24.7], [-4.47, 4.57, 24.7], [-4.31, 6.43, 23.84], [-7.59, 9.82, 23.85], [-0.99, 3.05, 23.86], [-1.6, 5.74, 22.97], [1.6, 2.39, 22.97], [-4.97, 9.14, 23.18], [-8.5, 10.72, 22.1], [-3.41, 5.53, 22.1], [-5.28, 5.4, 21.31], [-8.61, 8.8, 21.37], [-1.98, 2.03, 21.29], [-2.59, 4.76, 20.27], [0.6, 1.38, 20.2], [-5.95, 8.13, 20.93], [-7.52, 11.7, 19.46], [-2.48, 6.65, 19.62], [-4.32, 6.51, 18.92], [-7.58, 9.74, 18.92], [-4.96, 9.15, 18.79], [0.0, 4.06, 31.31], [-0.61, 6.71, 30.54], [2.6, 3.44, 30.54], [-7.43, 11.7, 29.9], [-2.48, 6.57, 29.9], [-6.25, 4.32, 28.99], [-9.62, 7.86, 28.99], [1.0, 5.08, 28.9], [-3.6, 3.69, 28.09], [-0.37, 0.37, 28.09], [-6.94, 7.11, 28.14], [-10.41, 8.64, 27.27], [-1.5, 7.61, 27.27], [-3.34, 7.45, 26.4], [-6.58, 10.83, 26.4], [0.0, 4.06, 26.4], [-0.63, 6.77, 25.57], [2.62, 3.38, 25.57], [-7.93, 6.1, 25.54], [-7.44, 11.68, 24.7], [-2.48, 6.6, 24.7], [-6.3, 4.4, 23.85], [-9.58, 7.79, 23.85], [0.99, 5.08, 23.86], [-3.59, 3.7, 22.97], [-0.38, 0.36, 22.97], [-6.94, 7.11, 23.18], [-10.49, 8.68, 22.1], [-1.41, 7.57, 22.1], [-3.3, 7.45, 21.36], [-6.63, 10.85, 21.31], [0.0, 4.06, 21.12], [-0.6, 6.74, 20.2], [2.59, 3.37, 20.27], [-7.94, 6.09, 20.95], [-9.42, 9.6, 19.62], [-4.39, 4.54, 19.46], [-6.3, 4.42, 18.83], [-9.57, 7.77, 18.83], [-6.95, 7.1, 18.79]], "largest_force_eV_per_A": 0.03}, "run_times": ["structure search with the learned potential PET-MAD and D3 (140 atoms): 237 s on 16 vCPUs (AMD EPYC).", "r²SCAN+rVV10 relaxation of a slab in our DFT code, 3 runs (60 to 140 atoms): 84 to 336 s each on 16 vCPUs (AMD EPYC).", "r²SCAN+rVV10 single point of a slab in our DFT code, 3 runs (60 to 140 atoms): 38 to 249 s each on 16 vCPUs (AMD EPYC, Intel Xeon)."]}